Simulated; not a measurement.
{"formula": "Y2CoF8", "space_group": "C2/m", "property": "effective masses", "method": {"name": "r²SCAN+U without spin–orbit coupling or phonons, as the bare bands' conductivity masses, averaged over each edge's carriers at 300 K", "program": "The DFT code and BoltzTraP2 26.3.1"}, "notes": ["A carrier's mass is the harmonic mean over directions.", "The distance to the next band is the least at one k-point, among the states within 0.1 eV of the edge.", "A density-of-states mass is that of one band with both spins which would hold as many carriers.", "The moments are held in their order, which a real crystal may have lost at 300 K. Another order, even of nearly the same energy, can halve or double a heavy mass.", "Values are capped at 50 mₑ. A heavier mass is only rough, and the interpolation's noise can make it far too light.", "These masses can depend strongly on the U, and with the same U two codes differed by a quarter in one of our tests. Real carriers in such a crystal may hop as small polarons, which are left out.", "Coordinates of k are in the reciprocal axes of the conventional cell.", "The remaining notes are on the crystal's structure and ground state.", "In our tests on five chlorides and bromides, the gap in r²SCAN with a U was up to 1.5 eV too narrow. We have tested no fluoride, whose gap may be several eV too narrow.", "r²SCAN+U can choose the wrong magnetic order, or give one to a crystal that really has none."], "caution": "Some of these results are doubtful; see the notes after them.", "values": {"electron_mass_mₑ": 32, "electron_masses_by_direction_mₑ": {"at 15° from [10−1]": 25, "at 25° from [101]": 32, "along b": 45}, "electron_density_of_states_mass_mₑ": 11, "effective_density_of_conduction_states_at_300_K_per_cm3": 8.7e+20, "conduction_bottom_at": "zone-boundary point k = (0, 0, 0.5)", "distance_to_the_next_conduction_band_of_its_spin_eV": 1.03, "distance_to_the_conduction_bottom_of_the_other_spin_eV": 1.54, "hole_mass_mₑ": "over 50", "hole_masses_by_direction_mₑ": {"at 3° from c": 26, "at 3° from the normal to the bc plane": "over 50", "along b": "over 50"}, "hole_density_of_states_mass_mₑ": 22, "effective_density_of_valence_states_at_300_K_per_cm3": 2.5e+21, "valence_top_at": "zone-boundary point k = (1, 0, 0)", "distance_to_the_next_valence_band_of_its_spin_eV": 0.2, "distance_to_the_valence_top_of_the_other_spin_eV": 0.86}, "structure": {"cell": {"a": 9.498, "b": 7.041, "c": 4.569, "beta": 108.36}, "sites": [["Y", "4i", 0.3248, 0, 0.6161], ["Co", "2a", 0, 0, 0], ["F", "4i", 0.1326, 0, 0.7529], ["F", "4i", 0.4213, 0, 0.2024], ["F", "8j", 0.1504, 0.1927, 0.2656]], "relaxed_in": "r²SCAN+U (U = 2.3 eV on Co)", "starting_structure": "a calculated one from the Alexandria database"}, "ground_state": {"method": "r²SCAN+U", "program": "dft", "energy_above_hull_meV_per_atom": 52, "magnetic_order": "ferromagnetic", "kind_of_order_is_decided_in_this_method": false}, "notes_on_the_results": {"notes": ["Holes, whose edge lies at the zone-boundary point k = (1, 0, 0): 25.7 mₑ at 3° from c, 150 at 3° from the normal to the bc plane and 300 along b, with a harmonic mean of 62. Their density-of-states mass, that of one band with both spins which would hold as many carriers as all their valleys do, is 21.5 mₑ. At the edge's own wavevector, the next band of its spin lies 0.31 eV lower. Among the states within 0.1 eV of the edge, that vertical distance falls to about 0.20 eV. The other spin's edge lies about 0.86 eV lower.", "The remaining notes are on the crystal's structure and ground state.", "The magnetic order is undecided, since the lowest states are too close to rank with confidence.", "The gap depends on the order: in r²SCAN+U and on the same k-points, another state, with opposed spins and no net moment, has a gap that is 0.06 eV wider."], "on_the_method": {"known_error": "We have no test on magnets or on bands as narrow as its electrons' and holes', whose masses depend strongly on the functional and the U, and whose real carriers often hop as small polarons."}}, "run_times": {"this_property": ["r²SCAN+U single point with band energies, 5 runs (11 atoms, 256 k-points, spin-polarised): from 9 s (bands at 1 k-point) to 25 s (bands at 320 k-points) on 16 vCPUs (AMD EPYC), summing to 88 s.", "BoltzTraP2, band interpolation and Boltzmann transport (11 atoms, 3 bands, 113 irreducible k-points): 4 s on 4 vCPUs (Intel Xeon).", "Together these used 24 vCPU-minutes."]}}